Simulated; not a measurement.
{"formula": "Pt2In14Ga3O8F15", "space_group": "R-3", "property": "band gap", "method": {"name": "HSE06, without phonons or spin–orbit coupling, but for the values that name the coupling", "program": "dft", "known_error": "We have no test on such crystals, and in our tests on nine compounds of Pd, Pt or Ir without moments, none an oxide, fluoride or chloride, HSE06 missed the measured gap by 0.3 eV on average, either way."}, "notes": ["If this gap lies between the filled and the empty d levels of Pt, excitations within that shell can absorb light far below it.", "The change that spin–orbit coupling makes to the gap is from HSE06 made self-consistent with it.", "Coordinates of k are in the reciprocal axes of the conventional cell."], "structure": {"cell": {"a": 7.112, "c": 45.682}, "sites": [["Pt", "6c", 0, 0, 0.1032], ["In", "6c", 0, 0, 0.3502], ["In", "18f", 0.0051, 0.4735, 0.4038], ["In", "18f", 0.0062, 0.5016, 0.1965], ["Ga", "3a", 0, 0, 0], ["Ga", "6c", 0, 0, 0.2001], ["O", "6c", 0, 0, 0.241], ["O", "18f", 0.0502, 0.5259, 0.8527], ["F", "3b", 0, 0, 0.5], ["F", "6c", 0, 0, 0.4457], ["F", "18f", 0.0143, 0.4786, 0.9479], ["F", "18f", 0.093, 0.6139, 0.643]], "relaxed_in": "r²SCAN", "starting_structure": "a calculated one from the Materials Project"}, "values": {"band_gap_eV": 3.07, "gap_type": "direct", "valence_top_at": "zone-boundary point k = (0, 0.5, 1)", "conduction_bottom_at": "zone-boundary point k = (0, 0.5, 1)", "least_direct_gap_eV": 3.07, "band_gap_with_spin_orbit_eV": 3.0, "gap_type_with_spin_orbit": "indirect", "least_direct_gap_with_spin_orbit_eV": 3.04}, "ground_state": {"method": "r²SCAN", "program": "dft", "energy_above_hull_meV_per_atom": 0, "band_gap_eV": 2.53, "band_gap_with_spin_orbit_eV": 2.47, "magnetic_order": "none"}, "run_times": {"this_property": ["HSE06 single point with band energies (42 atoms, 16 k-points, bands at 2 k-points): 36 s on 32 vCPUs (AMD EPYC).", "HSE06 single point (42 atoms, 16 k-points): 48 s on 16 vCPUs (AMD EPYC).", "HSE06+SOC single point (42 atoms, 16 k-points): 3.2 min on 32 vCPUs (AMD EPYC).", "Together these used 2.2 vCPU-hours."]}}